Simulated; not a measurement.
{"formula": "Sr3La3Au4", "space_group": "Amm2", "property": "relaxed structure and formation energy", "method": {"name": "r²SCAN", "program": "our DFT code", "known_error": "On alloys and other crystals with few anions or none in our tests, it missed measured formation enthalpies by 0.05 eV per atom and volumes by 1.5% on average. Its competing phases and elements may have used any of our builds. Put on one zero, their energies agreed within 0.13 meV per atom in nine of ten, but about one magnetic run in fifty ended in another state."}, "notes": ["A learned potential took the relaxation's first steps, and DFT finished it. No distortion of lower symmetry was looked for, except any that an order of spins or orbitals brings, so the crystal may be unstable against one.", "The values with spin–orbit coupling rest on a further run, with no atom moved. All the others leave it out. In our tests on six compounds, our DFT code and VASP differed by 0.01 eV per atom on average in the coupling's effect on the formation energy.", "The hull is built from a list of measured and predicted phases of these elements, in the same method. Most of those were relaxed by a learned potential and then loosely by DFT, which in a few left the potential's cell as it was.", "In our tests the cohesive energies of 22 transition metals missed by 0.4 eV per atom on average, and a compound carries its elements' errors in proportion.", "The states at the Fermi level are averaged over about 0.1 eV.", "A label such as Sr1 counts that element's sites, in the structure's order.", "The formation energy is relative to fcc Sr (ferromagnetic in r²SCAN, unlike the real metal; the moments lower that metal by about 8 meV per Sr atom), double hcp La and fcc Au.", "Our list of phases has no other structure of this formula, so none was compared."], "structure": {"cell": {"a": 4.2, "b": 11.939, "c": 12.302}, "sites": [["Sr", "2a", 0, 0, 0], ["Sr", "4e", 0.5, 0.2486, 0.4094], ["La", "2a", 0, 0, 0.3055], ["La", "4d", 0, 0.154, 0.6592], ["Au", "2b", 0.5, 0, 0.522], ["Au", "2b", 0.5, 0, 0.7847], ["Au", "4e", 0.5, 0.1421, 0.1639]], "relaxed_in": "r²SCAN", "before_relaxation": {"source": "a calculated one from the Alexandria database", "space_group": "Amm2", "cell": {"a": 4.174, "b": 12.073, "c": 12.369}, "sites": [["Sr", "2a", 0, 0, 0], ["Sr", "4e", 0.5, 0.2488, 0.409], ["La", "2a", 0, 0, 0.3071], ["La", "4d", 0, 0.1539, 0.6588], ["Au", "2b", 0.5, 0, 0.5206], ["Au", "2b", 0.5, 0, 0.7849], ["Au", "4e", 0.5, 0.1425, 0.1638]]}}, "values": {"formation_energy_eV_per_atom": -0.668, "energy_above_hull_meV_per_atom": 54, "cohesive_energy_eV_per_atom": 3.75, "band_gap_eV": 0.0, "states_at_fermi_level_per_eV_per_atom": 0.76, "unenhanced_sommerfeld_coefficient_mJ_per_K2_per_mol_of_atoms": 1.79, "density_g_per_cm3": 7.9, "volume_Å3_per_atom": 30.84, "magnetic_order": "none", "formation_energy_with_spin_orbit_eV_per_atom": -0.687, "band_gap_with_spin_orbit_eV": 0.0, "states_at_fermi_level_with_spin_orbit_per_eV_per_atom": 0.79, "dimensions_of_bonding": 3, "is_polar": true, "nearest_neighbours_Å": {"La–Au": 3.19, "Au–Au": 3.23, "Sr–Au": 3.28}, "neighbours": {"Sr1": "6 Au (4 at 3.37 and 2 at 3.38 Å), 1 La at 3.76 Å and 4 Sr at 3.83 Å", "Sr2": "4 Au (2 at 3.28, 1 at 3.37 and 1 at 3.39 Å), 4 Sr (2 at 3.83 and 2 at 4.20 Å) and 6 La (2 at 3.85, 2 at 3.89 and 2 at 3.90 Å)", "La1": "6 Au (4 at 3.21 and 2 at 3.39 Å) and 5 Sr (1 at 3.76 and 4 at 3.85 Å)", "La2": "6 Au (2 at 3.19, 2 at 3.22 and 2 at 3.26 Å), 1 La at 3.68 Å and 4 Sr (2 at 3.89 and 2 at 3.90 Å)", "Au1": "1 Au at 3.23 Å, 6 La (4 at 3.26 and 2 at 3.39 Å) and 2 Sr at 3.28 Å", "Au2 and Au3": "4 La at 3.19 to 3.22 Å, 1 Au at 3.23 to 3.39 Å and 4 Sr at 3.28 to 3.39 Å"}, "lowest_mixture_of_other_formulas": [{"formula": "LaAu", "space_group": "Cmcm", "share_of_atoms": 0.486, "formation_energy_eV_per_atom": -0.9, "structure_is_from": "the Materials Project"}, {"formula": "Sr7Au3", "space_group": "P6_3mc", "share_of_atoms": 0.429, "formation_energy_eV_per_atom": -0.537, "structure_is_from": "the Materials Project"}, {"formula": "La2Au", "space_group": "Pnma", "share_of_atoms": 0.086, "formation_energy_eV_per_atom": -0.632, "structure_is_from": "the Materials Project"}], "energy_above_that_mixture_meV_per_atom": 54}, "notes_on_the_results": {"notes": ["No lower state came from starting with parallel or opposed spins."]}, "run_times": {"relaxation_and_ground_state": ["The learned potential PET-MAD, first guess at the structure, which DFT may not use (10 atoms): 9 s on 4 vCPUs (AMD EPYC).", "Our DFT code, r²SCAN single point, 7 runs (10 atoms): from 30 s (96 k-points, light settings) to 90 s (288 k-points) on 4 vCPUs (Intel Xeon), summing to 7.7 min.", "Our DFT code, r²SCAN single point, 4 runs (spin-polarised, light settings): from 34 s (10 atoms, 96 k-points) to 1.9 min (20 atoms, 48 k-points) on 16 vCPUs (Intel Xeon), summing to 5.0 min.", "Our DFT code, r²SCAN relaxation (10 atoms, 150 k-points, 5 steps): 23 s on 16 vCPUs (Intel Xeon).", "Our DFT code, r²SCAN single point with band energies (10 atoms, 168 k-points, bands at 142 k-points): 40 s on 16 vCPUs (Intel Xeon).", "Our DFT code, r²SCAN single point with density of states (10 atoms, 64 k-points, 512-point k-mesh for the density of states): 25 s on 16 vCPUs (Intel Xeon).", "Our DFT code, r²SCAN+SOC single point with density of states (10 atoms, 64 k-points, 512-point k-mesh for the density of states): 1.9 min on 16 vCPUs (Intel Xeon).", "Together these used 2.8 vCPU-hours."]}}